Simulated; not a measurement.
{"formula": "GeSbP", "space_group": "Pm", "property": "piezoelectric response", "method": {"name": "r²SCAN+rVV10, from the Berry phases and stresses of strained cells, the Born charges and the vibrations at Γ, at 0 K, with the response to a field in r²SCAN", "program": "dft", "known_error": "In our tests of r²SCAN on three crystals like wurtzite, d₃₃ was 2 to 20% from the measured one, and a soft crystal's coefficients, or those whose electrons' and atoms' parts largely cancel, can be much further off."}, "notes": ["The coefficients are the independent ones of one domain, in Voigt's notation, with x along a and y in the plane of a and b. e is for a held strain, and d for a free crystal. Both change sign in the inverted crystal.", "The values leave out spin–orbit coupling."], "caution": "Some of these results are doubtful; see the notes after them.", "structure": {"cell": {"a": 5.907, "b": 3.759, "c": 7.012, "beta": 101.31}, "sites": [["Ge", "1a", 0, 0, 0], ["Ge", "1b", 0.4553, 0.5, 0.8095], ["Sb", "1a", 0.1297, 0, 0.3887], ["Sb", "1b", 0.4925, 0.5, 0.4339], ["P", "1a", 0.5991, 0, 0.0004], ["P", "1b", 0.0549, 0.5, 0.8091]], "relaxed_in": "r²SCAN+rVV10", "starting_structure": "a calculated one from the Alexandria database"}, "values": {"largest_longitudinal_e_C_per_m2": 0.57, "largest_longitudinal_d_pC_per_N": 10.6, "largest_shear_d_pC_per_N": 13.3, "size_of_hydrostatic_d_pC_per_N": 8.9, "largest_longitudinal_g_mV_m_per_N": 50.6, "largest_thickness_coupling_k2_percent": 2.6, "largest_shear_thickness_coupling_k2_percent": 2.6, "largest_clamped_film_e31f_C_per_m2": 0.32, "largest_harvesting_figure_GPa": 0.52, "e_C_per_m2": {"e11": -0.43, "e12": -0.15, "e13": -0.03, "e15": -0.04, "e24": 0.06, "e26": -0.07, "e31": 0.03, "e32": -0.11, "e33": 0.57, "e35": -0.01}, "d_pC_per_N": {"d11": -5.7, "d12": -0.9, "d13": 1.1, "d15": 0.5, "d24": 2.3, "d26": -2.6, "d31": -0.9, "d32": -2.6, "d33": 10.6, "d35": -2.6}, "elastic_constants_GPa": {"C11": 78.0, "C12": 12.0, "C13": 14.8, "C22": 120, "C23": 19.9, "C33": 61.2, "C44": 24.2, "C55": 19.0, "C66": 27.5, "C15": 10.5, "C25": -1.8, "C35": 4.0, "C46": -1.1}}, "ground_state": {"method": "r²SCAN+rVV10", "program": "dft", "energy_above_hull_meV_per_atom": 82, "magnetic_order": "none"}, "notes_on_the_results": {"notes": ["The longitudinal e is largest in size along (x, y, z) = (−0.03, 0.00, 1.00), at +0.57 C/m². Of that, +0.31 comes from the electrons with the atoms held, and +0.26 from the atoms' shifts, to which the vibration at 172 cm⁻¹ (61% Ge, 27% Sb and 12% P, by kinetic energy) gives +0.28.", "A plate's most nearly longitudinal thickness vibration has a coupling k² of up to 2.6%, with the plate's normal along (x, y, z) = (−0.14, 0.00, 0.99). Along it, the static permittivity with the cell held is 22.7, and the stiffness against stretching is 59 GPa. A shear thickness vibration's k² is up to 2.6%, with the normal along (x, y, z) = (0.65, 0.00, 0.76). Its motion is along (x, y, z) = (−0.66, 0.00, 0.75), with an e of 0.35 C/m² in size and a stiffness at zero field of 27.1 GPa. The static permittivity along that normal is 19.0.", "In a film that its substrate holds in the plane, the transverse coefficient e₃₁,f, which is the charge on its faces for a stretch in the plane, is up to 0.32 C/m² in size, with the film's normal along (x, y, z) = (0.26, 0.00, 0.96). With that normal, e₃₁,f is −0.32 C/m² for a stretch along (x, y, z) = (0.00, 1.00, 0.00), against −0.07 for one across that. Of the −0.32, −0.22 comes from the electrons with the atoms held, and −0.10 from the atoms' shifts, to which the vibration at 200 cm⁻¹ (78% Sb and 16% Ge, by kinetic energy) gives −0.10. The harvesting figure e₃₁,f²/ε is up to 0.52 GPa, with the normal along (x, y, z) = (0.34, 0.00, 0.94), where the film's relative permittivity is 22.5.", "In size, the largest longitudinal d is 10.6 pC/N, along (x, y, z) = (−0.05, 0.00, 1.00). The largest voltage coefficient g of a plate with electrodes on its faces, which is d over the free crystal's permittivity, both along its normal, is 50.6 mV m/N, along (x, y, z) = (−0.07, 0.00, 1.00). The largest shear coefficient of any cut is 13.3 pC/N in size, with the field along (x, y, z) = (0.63, 0.00, 0.78), and the shear in a plane that contains the field. The hydrostatic coefficient, which is the polarisation that an equal pressure on all sides gives, is 8.9 pC/N in size.", "A run warned that its k-mesh is coarse for the Berry phase, since the states at two neighbouring points overlap by only 0.76. So e and the figures that follow from it may be off, by an amount that we haven't tested.", "The remaining notes are on the crystal's structure and ground state.", "In r²SCAN+rVV10, a gap as narrow as this crystal's is often half the real one, or less."]}, "run_times": {"this_property": ["r²SCAN+rVV10 finite-difference Γ-point phonons with their ground state (6 atoms, 252 k-points): 76 s on 16 vCPUs (Intel Xeon).", "r²SCAN DFPT permittivity and Born charges with their ground state (6 atoms, 252 k-points, further k-points of its own for the field's response): 90 s on 16 vCPUs (Intel Xeon).", "r²SCAN+rVV10 single point with Berry-phase polarisation, 9 runs (6 atoms, 672 k-points): 13 to 41 s each on 16 vCPUs (Intel Xeon), summing to 3.4 min.", "Together these used 99 vCPU-minutes."]}}